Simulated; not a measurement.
{"formula": "C6H13InO3", "space_group": "P1", "property": "orbital make-up of the electronic states", "method": {"name": "r²SCAN+rVV10, with Löwdin's projections of the states", "program": "our DFT code", "known_error": "In our tests on 61 crystals, our DFT code and VASP agreed within 0.05 eV on a centre and 1 point on a share nine times in ten, but another choice of orbitals often changes a share by 10 to 60% of itself, and typically moves a centre by 0.1 eV, or by 0.3 for an early metal's d and 0.7 for a metal's p."}, "notes": ["Our DFT code projects the states on free atoms' orbitals, made orthogonal by Löwdin's method, and our own script averages over energy, so counts and shares are approximate.", "A shell's centre is the mean energy of the middle 80% of its filled states, over all its element's atoms, and its marks are the means around their 10% and 90% points. Its count includes its share of the bonds, so a formally empty shell has one too.", "Energies are from the valence-band top, and states are counted down to −12 eV, or −17 for In 5s. A shell may have gaps between its marks, so its centre is a mean and needn't be a level. Weight in a distant band can pull a mark far out, and the centre too.", "The shares of the highest filled and the lowest empty state are means over any states that are degenerate with them. Those within 0.3 eV can differ, since a flatter band nearby can outweigh that state.", "The rest of the states lies in shells that aren't named, such as most elements' outer s, or in no orbital, as between the atoms.", "These states are calculated without spin–orbit coupling, which would split In 5p.", "The remaining notes are on the crystal's structure and ground state.", "In a crystal of molecules, the gap in r²SCAN+rVV10 was typically 35 to 45% narrower than by G₀W₀ in our tests."], "caution": "Some of these results are doubtful; see the notes after them.", "structure": {"cell": {"a": 6.816, "b": 8.038, "c": 8.279, "alpha": 76.13, "beta": 84.44, "gamma": 86.77}, "sites": [["In", "1a", -0.0057, 0.005, 0.0008], ["In", "1a", 0.2885, 0.7656, 0.7551], ["H", "1a", 0.0224, 0.1822, 0.3476], ["H", "1a", 0.0279, 0.6312, 0.5945], ["H", "1a", 0.0107, 0.6576, 0.3079], ["H", "1a", -0.0184, 0.5576, 0.8133], ["H", "1a", 0.0363, 0.4974, 0.1933], ["H", "1a", 0.163, -0.006, 0.4256], ["H", "1a", 0.1392, 0.3131, 0.0259], ["H", "1a", 0.1682, 0.2022, 0.6014], ["H", "1a", 0.1725, 0.4783, 0.3697], ["H", "1a", 0.1723, 0.4576, 0.7051], ["H", "1a", 0.2811, 0.1376, 0.1358], ["H", "1a", 0.3134, 0.2006, 0.9153], ["H", "1a", 0.3608, 0.7335, 0.2242], ["H", "1a", 0.5542, 0.9326, 0.5041], ["H", "1a", 0.5122, 0.0463, 0.664], ["H", "1a", 0.5091, 0.3884, 0.6203], ["H", "1a", 0.6204, 0.5523, 0.4568], ["H", "1a", 0.5938, 0.2477, 0.0756], ["H", "1a", 0.604, 0.9366, 0.0476], ["H", "1a", 0.673, 0.8625, 0.692], ["H", "1a", 0.6857, 0.5199, 0.6683], ["H", "1a", 0.6921, 0.2234, 0.2745], ["H", "1a", 0.7014, 0.87, 0.2458], ["H", "1a", 0.7483, 0.7429, 0.0971], ["H", "1a", 0.7839, 0.3815, 0.0949], ["H", "1a", 0.9018, 0.9915, 0.4571], ["C", "1a", 0.0298, 0.0692, 0.4505], ["C", "1a", 0.0404, 0.1183, 0.616], ["C", "1a", 0.0973, 0.5798, 0.7102], ["C", "1a", 0.1154, 0.568, 0.2625], ["C", "1a", 0.2047, 0.1869, 0.0234], ["C", "1a", 0.2806, 0.6679, 0.1487], ["C", "1a", 0.4339, 0.5464, 0.0886], ["C", "1a", 0.5371, 0.9189, 0.6391], ["C", "1a", 0.6425, 0.4596, 0.5733], ["C", "1a", 0.6551, 0.3122, 0.1596], ["C", "1a", 0.7299, 0.874, 0.1129], ["C", "1a", 0.8654, 0.2302, 0.6608], ["O", "1a", 0.0565, 0.9754, 0.7471], ["O", "1a", 0.2122, 0.7838, 0.0119], ["O", "1a", 0.4847, 0.5547, 0.9414], ["O", "1a", 0.5092, 0.4311, 0.2112], ["O", "1a", 0.7991, 0.3435, 0.5321], ["O", "1a", 0.7972, 0.219, 0.8047]], "relaxed_in": "r²SCAN+rVV10", "starting_structure": "a measured one from the Crystallography Open Database"}, "values": {"filled_shells": {"In 5s": {"electrons_per_atom": 0.9, "centre_eV": -3.99, "lower_mark_eV": -9.7, "upper_mark_eV": -1.3}, "In 5p": {"electrons_per_atom": 1.0, "centre_eV": -3.16, "lower_mark_eV": -10.5, "upper_mark_eV": -0.4}, "H 1s": {"electrons_per_atom": 0.7, "centre_eV": -5.42, "lower_mark_eV": -11.2, "upper_mark_eV": -2.9}, "C 2p": {"electrons_per_atom": 3.0, "centre_eV": -4.49, "lower_mark_eV": -8.0, "upper_mark_eV": -1.2}, "O 2p": {"electrons_per_atom": 4.5, "centre_eV": -3.94, "lower_mark_eV": -7.9, "upper_mark_eV": -0.9}}, "shares_within_0.3_eV_of_the_valence_band_top_percent": {"C 2p": 50, "O 2p": 32, "H 1s": 7, "In 5p": 5, "the rest": 6}, "shares_within_0.3_eV_of_the_conduction_band_bottom_percent": {"C 2p": 47, "O 2p": 28, "H 1s": 12, "In 5p": 2, "In 5s": 1, "the rest": 11}, "shares_of_the_highest_filled_state_percent": {"C 2p": 51, "O 2p": 32, "H 1s": 6, "In 5p": 5, "the rest": 6}, "shares_of_the_lowest_empty_state_percent": {"C 2p": 27, "H 1s": 25, "O 2p": 16, "In 5s": 4, "In 5p": 1, "the rest": 26}}, "ground_state": {"method": "r²SCAN+rVV10", "program": "our DFT code", "energy_above_hull_meV_per_atom": 198, "magnetic_order": "none"}, "notes_on_the_results": {"notes": ["What a shell has below the lowest energy that is counted, as in the 2s bands of N, O and F, is left out, so its count can be short. That limit may run through a band here, so the marks and centres of In 5p and H 1s may depend on it.", "The remaining notes are on the crystal's structure and ground state.", "Its volume ends 7% smaller than in the measured structure from which it began. The calculation leaves out thermal and zero-point expansion."]}, "run_times": {"this_property": ["Our DFT code, r²SCAN+rVV10 single point with density of states (46 atoms, 48 k-points, 392-point k-mesh for the density of states): 1.9 min on 16 vCPUs (AMD EPYC)."]}}